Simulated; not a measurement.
{"formula": "Sr2MnN3", "space_group": "P-1", "property": "band gap and magnetic moments under pressure", "method": {"name": "r²SCAN, from cells of slightly less and more volume with the shape and atoms relaxed, at 0 K", "program": "dft", "known_error": "In our tests of r²SCAN on nine mostly stiff crystals without moments, the gap's dE/d ln V was on average 1.0 eV from the measured one and its dE/dP 7 meV per GPa, though a soft crystal's error per GPa can be many times that, and those tests say nothing of a magnet's slopes."}, "notes": ["The remaining notes are on the crystal's structure and ground state.", "r²SCAN can choose the wrong magnetic order, or give one to a crystal that really has none."], "caution": "Some of these results are doubtful; see the notes after them.", "values": {"gap_slope_with_pressure_meV_per_GPa": null, "gap_slope_with_log_volume_eV": null, "least_direct_gap_slope_with_log_volume_eV": null, "log_moment_slope_with_log_volume": 0.96, "hydrostatic_bulk_modulus_GPa": 92.4}, "structure": {"cell": {"a": 5.662, "b": 5.952, "c": 6.641, "alpha": 73.13, "beta": 68.42, "gamma": 64.2}, "sites": [["Sr", "2i", 0.0807, 0.1885, 0.1619], ["Sr", "2i", 0.3418, 0.5566, 0.301], ["Mn", "2i", 0.3632, 0.0587, 0.6805], ["N", "2i", 0.1488, 0.3604, 0.7368], ["N", "2i", 0.3054, 0.9285, 0.4904], ["N", "2i", 0.3846, 0.8373, 0.9109]], "relaxed_in": "r²SCAN", "starting_structure": "a guess, made by putting other elements into another crystal's structure, and relaxing or resizing it with learned potentials"}, "ground_state": {"method": "r²SCAN", "program": "dft", "energy_above_hull_meV_per_atom": 0, "band_gap_eV": 0.58, "magnetic_order": "antiferromagnetic"}, "notes_on_the_results": {"notes": ["With 2% less and more volume (steps of 0.02 in ln V), and the shape and atoms relaxed, in the same magnetic order, the pressure changes by +1.93 and −1.76 GPa, which is a bulk modulus of 92.4 GPa. Each 1% of volume changes a by 0.48%, b by 0.32% and c by 0.26%, and the angles too.", "The r²SCAN gap changes by −19 meV when squeezed and by +10 meV when stretched. Those make no single slope. The squeezed side alone gives a dE/d ln V of 0.94 eV and the stretched side 0.51, and neither counts as a result.", "The least direct gap changes by −26 meV when squeezed and by +16 meV when stretched. Those make no single slope. The squeezed side alone gives a dE/d ln V of 1.30 eV and the stretched side 0.79, and neither counts as a result.", "The integral of the spin density's size, which is 0.29 μB per atom, changes by −1.95% when squeezed and by +1.89% when stretched, so d ln m/d ln V is 0.96.", "The remaining notes are on the crystal's structure and ground state.", "Without a U, the gap in r²SCAN of a compound with moments on an open d shell can be several times too narrow."]}, "run_times": {"this_property": ["r²SCAN relaxation in a fixed cell, 9 runs (12 atoms, 210 k-points, spin-polarised): from 31 s (1 step) to 81 s (5 steps) on 16 vCPUs (AMD EPYC), summing to 9.9 min.", "r²SCAN single point with band energies, 3 runs (12 atoms, 210 k-points, bands at 98 k-points, spin-polarised): 36 to 42 s each on 16 vCPUs (AMD EPYC), summing to 1.9 min.", "Together these used 3.2 vCPU-hours."]}}